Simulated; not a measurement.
{"formula": "Ho2OSeF2", "space_group": "P6_3/m", "property": "electric field gradients and quadrupole couplings", "method": {"name": "r²SCAN", "program": "our DFT code", "known_error": "In our tests on 74 crystals, 83 quadrupole couplings of various elements lay typically 10% from the measured ones, and within 25% four times in five, though small ones can be far off."}, "notes": ["The gradients are for atoms at rest. Vzz is the tensor's principal value of largest size. A coupling is the size of eQVzz/h, for the isotope's tabulated quadrupole moment Q (Stone, IAEA, INDC(NDS)-0833, 2021). A site's number counts its element's sites in the structure's order.", "Any hyperfine field from the 4f moments of Ho is left out.", "The remaining notes are on the crystal's structure and ground state.", "Ho is calculated as trivalent, with its 4f electrons held in the core, so their moment and levels are left out. Its PAW file is pslibrary's, regenerated with an added f projector that was set by agreement with VASP.", "The gap in r²SCAN is usually too narrow, but the 4f levels that are left out, above all Pr's and Tb's, can really lie inside a wide gap, and make the real one narrower still."], "structure": {"cell": {"a": 13.227, "c": 3.692}, "sites": [["Ho", "6h", 0.0553, 0.2886, 0.25], ["Ho", "6h", 0.1165, 0.6028, 0.25], ["O", "6h", 0.4265, 0.0143, 0.25], ["Se", "6h", 0.4872, 0.2809, 0.25], ["F", "6h", 0.0662, 0.752, 0.25], ["F", "6h", 0.207, 0.1057, 0.25]], "relaxed_in": "r²SCAN", "starting_structure": "a calculated one from the Materials Project"}, "values": {"sites": {"Ho1": {"Vzz_1e21_V_per_m2": null}, "Ho2": {"Vzz_1e21_V_per_m2": null}, "O": {"Vzz_1e21_V_per_m2": 1.34, "asymmetry": 0.14, "Vzz_axis": "at right angles to c", "isotope": "17O", "quadrupole_coupling_size_MHz": 0.831, "highest_NQR_line_MHz": 0.248}, "Se": {"Vzz_1e21_V_per_m2": -5.19, "asymmetry": 0.49}, "F1": {"Vzz_1e21_V_per_m2": 2.07, "asymmetry": 0.25}, "F2": {"Vzz_1e21_V_per_m2": -3.54, "asymmetry": 0.4}}}, "ground_state": {"method": "r²SCAN", "program": "our DFT code", "energy_above_hull_meV_per_atom": 0, "magnetic_order_without_4f_moments": "none"}, "notes_on_the_results": {"notes": ["In 10²¹ V/m², Vzz comes out as −8.78 (asymmetry 0.59) at Ho1 and +15.0 (asymmetry 0.62) at Ho2. That isn't given as a value, since the 4f electrons are frozen as a round shell, which leaves out their own gradient.", "Among the atoms of O, Vzz lies along 3 different directions.", "By Löwdin's projections, O's p orbital along the axis of Vzz holds 1.64 electrons, and the two across it 1.67 each on average. These counts move charge from anions to cations, so they compare only between sites with like neighbours, and to about 0.03 electron. In our tests an imbalance of under 0.2 electron followed the gradient poorly."]}, "run_times": {"this_property": ["Our DFT code, r²SCAN single point with electric field gradients (36 atoms, 90 k-points): 23 s on 16 vCPUs (AMD EPYC).", "Our DFT code, r²SCAN single point (36 atoms, 90 k-points): 31 s on 16 vCPUs (AMD EPYC).", "Together these used 14 vCPU-minutes."]}}